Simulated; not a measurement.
{"material": "In₀.₅Ga₀.₅P₀.₁₂₅Sb₀.₈₇₅/CdS₀.₆₈₇₅Se₀.₃₁₂₅ on InAs(110)", "family": "junctions between semiconductors of different families", "design": {"substrate": "InAs", "face": "110", "first": "In0.5Ga0.5P0.125Sb0.875", "second": "CdS0.6875Se0.3125"}, "junction": "In₀.₅Ga₀.₅P₀.₁₂₅Sb₀.₈₇₅/CdS₀.₆₈₇₅Se₀.₃₁₂₅ on InAs(110)", "substrate": "InAs", "face": "110", "method": "VASP 6.6.1, with our DFT code for an unfolding. Each layer is strained to the substrate's lattice and relaxed in r²SCAN+rVV10. Its band edges are HSE06's, plus the shift that spin–orbit coupling gives the valence edge in r²SCAN. A superlattice of the two, relaxed in r²SCAN, lines them up. An alloy's conduction edge is the centre of its lowest unfolded valley. In the first layer, high levels have a lower weight in that centre, which falls to nothing between 1.2 and 1.6 eV above the mean energy of the lower half of the valley's weight. In both layers, the small cell gives only each valley's mean over its equivalent points, which is split as the same strain splits it in the parent crystals, by their HSE06 runs. A parent with no gap, or with no run under this sign of strain, takes a similar crystal's splitting. An alloy's valence edge comes from the centre of its cell's three top levels, split again by the standard three-band formula, with its parents' calculated splitting under this strain and the cell's own strength of spin–orbit coupling. In the first layer, r²SCAN mixes the top of the valence band with conduction levels, so the spin–orbit shift is instead the three-band formula's, with a strength that is interpolated in composition between r²SCAN runs of layers in which the bands don't mix. In the second layer, our DFT code unfolded the small cell's top levels in HSE06, to see which belong to Γ. In the second layer, the highest three do.", "check_against_measurements": {"summary": "Against 14 measured junctions between families, the barrier for holes missed by 0.38 eV on average and by up to 0.75. Ten have germanium or its tin alloy as one side, six of them from one laboratory, and all ten steps came out too large in size. Only two join a III–V to a II–VI, and both came out about 0.2 eV too small. The other two, with silicon and copper chloride, came out 0.6 eV too small, and silicon-rich layers were left out of these rules after that was seen. Ten were measured on (001), where the offset depends on the interface's make-up, and all were calculated on (110). Barriers for electrons missed by 0.34 on average, their changes were no better than predicting none, and the gaps weren't scored.", "properties": {"barrier for holes": {"bar": "missed, with values 0.38 eV off on average against a bar of 0.34, though its error in a change is 0.17 where predicting no change has 0.49", "least_change_taken_as_resolved": "0.65 eV"}}, "failed": {"barrier for electrons": "an error in a change of 0.34 eV, against a bar of 0.17 and 0.33 for predicting no change"}}, "limits": "The atoms are at rest and the interfaces abrupt. Each layer is taken as coherent and uniform, whether or not it could be grown so. This method's gaps are mostly too small, by up to about 0.3 eV in cubic III–V compounds, 0.5 in cubic II–VI ones and 0.9 in ZnO, so it can close a narrow gap that is really open. Real interfaces between families mix and dope each other, which is left out. Against the centre of the top levels in cells of 256 atoms, in r²SCAN without spin–orbit coupling, an alloy's valence edge was mostly within 0.04 eV, but up to 0.12 too low in alloys of very unlike anions, whose highest, partly localised level lay up to 0.18 above it. The small cell also mixes the valleys, so the conduction edge can lie 0.3 eV or more above the cell's lowest level, and is then uncertain by about 0.1. The interpolated coupling is only approximate, above all where the valence and conduction bands come close in HSE06 too. The three-band formula leaves out any real mixing of those bands under strain. The check against measurements was made without the lower weight of high levels, the parents' splitting of the valleys or the interpolated coupling, so it doesn't test those steps.", "definition": "A barrier is the step in energy that a carrier meets in passing from the first layer into the second, as the mean of the superlattice's two interfaces. For electrons it is the second layer's conduction edge less the first's, and for holes the first layer's valence edge less the second's.", "barriers_eV": {"HSE06": {"electrons": -0.487, "holes": 1.605}, "HSE06 with spin–orbit coupling": {"electrons": -0.487, "holes": 1.744}}, "alignment_as_calculated": "of type III (a broken gap), with electrons in the second layer and holes in the first, whose edges overlap by 0.13 eV (within the method's error of touching), though its smaller barrier is near enough to zero for the method's error to change the type", "first_layer": {"material": "In0.5Ga0.5P0.125Sb0.875", "cell": "one special quasirandom structure of 32 atoms", "unstrained_a_by_Vegards_law_A": 6.236, "mean_strain_in_plane_percent": -2.41, "strain_along_growth_axis_percent": 1.58, "mean_tensile_stress_in_plane_GPa": -2.7, "mean_bond_lengths_A": {"Ga–P": 2.414, "Ga–Sb": 2.631, "In–P": 2.582, "In–Sb": 2.774}, "band_gap_eV": {"HSE06": 0.527, "HSE06 with spin–orbit coupling": 0.361}, "HSE06_valleys_above_conduction_edge_eV": {"Γ": [0.0], "L": [0.66, 0.66, 0.24, 0.24], "X": [0.98, 0.98, 0.61], "Δ": [0.89, 0.89, 0.62]}, "splitting_of_top_two_valence_bands_by_the_three_band_formula_eV": 0.166, "small_cells_own_highest_level_above_the_valence_edge_without_the_coupling_eV": 0.047, "structure_before_relaxing": {"cell_A": [[8.607, 0.0, 0.0], [0.0, 12.172, 0.0], [0.0, 0.0, 8.949]], "symbols": ["In", "P", "In", "Sb", "Ga", "Sb", "In", "Sb", "Ga", "Sb", "Ga", "Sb", "Ga", "Sb", "In", "Sb", "In", "Sb", "Ga", "Sb", "In", "Sb", "In", "Sb", "In", "Sb", "Ga", "P", "Ga", "Sb", "Ga", "Sb"], "positions_A": [[0.0, 0.0, 1.119], [0.0, 1.522, 3.356], [2.152, 3.043, 3.356], [2.152, 4.564, 1.119], [0.0, 0.0, 5.593], [0.0, 1.522, 7.83], [2.152, 3.043, 7.83], [2.152, 4.564, 5.593], [0.0, 6.086, 1.119], [0.0, 7.608, 3.356], [2.152, 9.129, 3.356], [2.152, 10.65, 1.119], [0.0, 6.086, 5.593], [0.0, 7.608, 7.83], [2.152, 9.129, 7.83], [2.152, 10.65, 5.593], [4.303, 0.0, 1.119], [4.303, 1.522, 3.356], [6.455, 3.043, 3.356], [6.455, 4.564, 1.119], [4.303, 0.0, 5.593], [4.303, 1.522, 7.83], [6.455, 3.043, 7.83], [6.455, 4.564, 5.593], [4.303, 6.086, 1.119], [4.303, 7.608, 3.356], [6.455, 9.129, 3.356], [6.455, 10.65, 1.119], [4.303, 6.086, 5.593], [4.303, 7.608, 7.83], [6.455, 9.129, 7.83], [6.455, 10.65, 5.593]]}, "structure_after_relaxing": {"cell_A": [[8.607, 0.0, 0.0], [0.0, 12.172, 0.0], [0.0, 0.0, 8.959]], "symbols": ["In", "P", "In", "Sb", "Ga", "Sb", "In", "Sb", "Ga", "Sb", "Ga", "Sb", "Ga", "Sb", "In", "Sb", "In", "Sb", "Ga", "Sb", "In", "Sb", "In", "Sb", "In", "Sb", "Ga", "P", "Ga", "Sb", "Ga", "Sb"], "positions_A": [[-0.153, -0.019, 1.284], [-0.141, 1.471, 3.446], [1.971, 2.958, 3.403], [2.026, 4.583, 1.151], [-0.1, 0.069, 5.391], [-0.029, 1.313, 7.73], [2.088, 3.071, 7.807], [2.143, 4.744, 5.576], [-0.031, 6.143, 1.158], [-0.027, 7.629, 3.333], [2.119, 9.103, 3.383], [2.137, 10.581, 1.243], [-0.054, 6.202, 5.571], [-0.109, 7.529, 7.875], [2.1, 9.177, 7.79], [2.008, 10.696, 5.446], [4.488, -0.143, 1.177], [4.42, 1.589, 3.345], [6.631, 2.979, 3.41], [6.585, 4.493, 1.258], [4.349, -0.031, 5.572], [4.322, 1.466, 7.882], [6.511, 3.115, 7.811], [6.489, 4.612, 5.477], [4.332, 6.102, 1.16], [4.33, 7.726, 3.417], [6.488, 9.21, 3.215], [6.503, 10.476, 1.147], [4.379, 6.18, 5.542], [4.423, 7.643, 7.767], [6.522, 9.226, 7.992], [6.565, 10.517, 5.577]]}}, "second_layer": {"material": "CdS0.6875Se0.3125", "cell": "one special quasirandom structure of 32 atoms", "unstrained_a_by_Vegards_law_A": 5.942, "mean_strain_in_plane_percent": 2.42, "strain_along_growth_axis_percent": -2.5, "mean_tensile_stress_in_plane_GPa": 2.1, "mean_bond_lengths_A": {"Cd–S": 2.568, "Cd–Se": 2.656}, "band_gap_eV": {"HSE06": 1.645, "HSE06 with spin–orbit coupling": 1.617}, "HSE06_valleys_above_conduction_edge_eV": {"Γ": [0.0], "L": [1.82, 1.82, 2.09, 2.09], "X": [2.46, 2.46, 2.4], "Δ": [2.56, 2.56, 2.49]}, "splitting_of_top_two_valence_bands_from_its_parents_under_this_strain_eV": 0.165, "small_cells_own_highest_level_above_the_valence_edge_eV": 0.024, "structure_before_relaxing": {"cell_A": [[8.607, 0.0, 0.0], [0.0, 12.172, 0.0], [0.0, 0.0, 8.283]], "symbols": ["Cd", "S", "Cd", "S", "Cd", "Se", "Cd", "S", "Cd", "S", "Cd", "S", "Cd", "S", "Cd", "Se", "Cd", "S", "Cd", "S", "Cd", "S", "Cd", "S", "Cd", "S", "Cd", "Se", "Cd", "Se", "Cd", "Se"], "positions_A": [[0.0, 0.0, 1.035], [0.0, 1.522, 3.106], [2.152, 3.043, 3.106], [2.152, 4.564, 1.035], [0.0, 0.0, 5.177], [0.0, 1.522, 7.248], [2.152, 3.043, 7.248], [2.152, 4.564, 5.177], [0.0, 6.086, 1.035], [0.0, 7.608, 3.106], [2.152, 9.129, 3.106], [2.152, 10.65, 1.035], [0.0, 6.086, 5.177], [0.0, 7.608, 7.248], [2.152, 9.129, 7.248], [2.152, 10.65, 5.177], [4.303, 0.0, 1.035], [4.303, 1.522, 3.106], [6.455, 3.043, 3.106], [6.455, 4.564, 1.035], [4.303, 0.0, 5.177], [4.303, 1.522, 7.248], [6.455, 3.043, 7.248], [6.455, 4.564, 5.177], [4.303, 6.086, 1.035], [4.303, 7.608, 3.106], [6.455, 9.129, 3.106], [6.455, 10.65, 1.035], [4.303, 6.086, 5.177], [4.303, 7.608, 7.248], [6.455, 9.129, 7.248], [6.455, 10.65, 5.177]]}, "structure_after_relaxing": {"cell_A": [[8.607, 0.0, 0.0], [0.0, 12.172, 0.0], [0.0, 0.0, 8.193]], "symbols": ["Cd", "S", "Cd", "S", "Cd", "Se", "Cd", "S", "Cd", "S", "Cd", "S", "Cd", "S", "Cd", "Se", "Cd", "S", "Cd", "S", "Cd", "S", "Cd", "S", "Cd", "S", "Cd", "Se", "Cd", "Se", "Cd", "Se"], "positions_A": [[0.063, -0.02, 1.086], [0.007, 1.613, 3.054], [2.147, 3.03, 3.073], [2.147, 4.597, 1.047], [-0.002, 0.041, 5.058], [0.006, 1.613, 7.186], [2.211, 3.102, 7.168], [2.147, 4.597, 5.097], [0.0, 6.022, 1.029], [0.013, 7.582, 3.065], [2.157, 9.026, 3.02], [2.158, 10.675, 1.049], [0.005, 6.034, 5.116], [0.016, 7.571, 7.176], [2.087, 9.097, 7.227], [2.159, 10.679, 5.1], [4.241, 0.027, 1.027], [4.295, 1.608, 3.057], [6.46, 3.017, 3.066], [6.46, 4.596, 1.047], [4.302, 0.088, 5.12], [4.295, 1.605, 7.186], [6.393, 3.089, 7.174], [6.46, 4.594, 5.097], [4.304, 5.981, 1.083], [4.29, 7.586, 3.064], [6.451, 8.969, 3.067], [6.449, 10.689, 1.047], [4.3, 5.993, 5.059], [4.291, 7.591, 7.175], [6.523, 9.039, 7.173], [6.446, 10.679, 5.098]]}}, "superlattice_before_relaxing": {"cell_A": [[8.607, 0.0, 0.0], [0.0, 12.172, 0.0], [0.0, 0.0, 34.304]], "symbols": ["In", "P", "In", "Sb", "Ga", "Sb", "In", "Sb", "Ga", "Sb", "Ga", "Sb", "Ga", "Sb", "In", "Sb", "In", "Sb", "Ga", "Sb", "In", "Sb", "In", "Sb", "In", "Sb", "Ga", "P", "Ga", "Sb", "Ga", "Sb", "In", "P", "In", "Sb", "Ga", "Sb", "In", "Sb", "Ga", "Sb", "Ga", "Sb", "Ga", "Sb", "In", "Sb", "In", "Sb", "Ga", "Sb", "In", "Sb", "In", "Sb", "In", "Sb", "Ga", "P", "Ga", "Sb", "Ga", "Sb", "Cd", "S", "Cd", "S", "Cd", "Se", "Cd", "S", "Cd", "S", "Cd", "S", "Cd", "S", "Cd", "Se", "Cd", "S", "Cd", "S", "Cd", "S", "Cd", "S", "Cd", "S", "Cd", "Se", "Cd", "Se", "Cd", "Se", "Cd", "S", "Cd", "S", "Cd", "Se", "Cd", "S", "Cd", "S", "Cd", "S", "Cd", "S", "Cd", "Se", "Cd", "S", "Cd", "S", "Cd", "S", "Cd", "S", "Cd", "S", "Cd", "Se", "Cd", "Se", "Cd", "Se"], "positions_A": [[8.454, 12.153, 1.284], [8.466, 1.471, 3.446], [1.971, 2.958, 3.403], [2.026, 4.583, 1.151], [8.507, 0.069, 5.391], [8.578, 1.313, 7.73], [2.088, 3.071, 7.807], [2.143, 4.744, 5.576], [8.576, 6.143, 1.158], [8.58, 7.629, 3.333], [2.119, 9.103, 3.383], [2.137, 10.581, 1.243], [8.553, 6.202, 5.571], [8.498, 7.529, 7.875], [2.1, 9.177, 7.79], [2.008, 10.696, 5.446], [4.488, 12.029, 1.177], [4.42, 1.589, 3.345], [6.631, 2.979, 3.41], [6.585, 4.493, 1.258], [4.349, 12.141, 5.572], [4.322, 1.466, 7.882], [6.511, 3.115, 7.811], [6.489, 4.612, 5.477], [4.332, 6.102, 1.16], [4.33, 7.726, 3.417], [6.488, 9.21, 3.215], [6.503, 10.476, 1.147], [4.379, 6.18, 5.542], [4.423, 7.643, 7.767], [6.522, 9.226, 7.992], [6.565, 10.517, 5.577], [8.454, 12.153, 10.243], [8.466, 1.471, 12.405], [1.971, 2.958, 12.361], [2.026, 4.583, 10.11], [8.507, 0.069, 14.35], [8.578, 1.313, 16.689], [2.088, 3.071, 16.766], [2.143, 4.744, 14.534], [8.576, 6.143, 10.117], [8.58, 7.629, 12.292], [2.119, 9.103, 12.341], [2.137, 10.581, 10.201], [8.553, 6.202, 14.53], [8.498, 7.529, 16.833], [2.1, 9.177, 16.749], [2.008, 10.696, 14.404], [4.488, 12.029, 10.135], [4.42, 1.589, 12.304], [6.631, 2.979, 12.369], [6.585, 4.493, 10.217], [4.349, 12.141, 14.53], [4.322, 1.466, 16.84], [6.511, 3.115, 16.77], [6.489, 4.612, 14.436], [4.332, 6.102, 10.118], [4.33, 7.726, 12.376], [6.488, 9.21, 12.174], [6.503, 10.476, 10.106], [4.379, 6.18, 14.501], [4.423, 7.643, 16.725], [6.522, 9.226, 16.951], [6.565, 10.517, 14.536], [0.063, 12.152, 19.003], [0.007, 1.613, 20.971], [2.147, 3.03, 20.99], [2.147, 4.597, 18.964], [8.605, 0.041, 22.975], [0.006, 1.613, 25.103], [2.211, 3.102, 25.085], [2.147, 4.597, 23.014], [0.0, 6.022, 18.946], [0.013, 7.582, 20.982], [2.157, 9.026, 20.937], [2.158, 10.675, 18.967], [0.005, 6.034, 23.033], [0.016, 7.571, 25.093], [2.087, 9.097, 25.144], [2.159, 10.679, 23.017], [4.241, 0.027, 18.944], [4.295, 1.608, 20.974], [6.46, 3.017, 20.983], [6.46, 4.596, 18.964], [4.302, 0.088, 23.037], [4.295, 1.605, 25.104], [6.393, 3.089, 25.091], [6.46, 4.594, 23.014], [4.304, 5.981, 19.0], [4.29, 7.586, 20.982], [6.451, 8.969, 20.984], [6.449, 10.689, 18.964], [4.3, 5.993, 22.977], [4.291, 7.591, 25.092], [6.523, 9.039, 25.091], [6.446, 10.679, 23.015], [0.063, 12.152, 27.197], [0.007, 1.613, 29.165], [2.147, 3.03, 29.183], [2.147, 4.597, 27.157], [8.605, 0.041, 31.168], [0.006, 1.613, 33.296], [2.211, 3.102, 33.278], [2.147, 4.597, 31.207], [0.0, 6.022, 27.139], [0.013, 7.582, 29.175], [2.157, 9.026, 29.13], [2.158, 10.675, 27.16], [0.005, 6.034, 31.226], [0.016, 7.571, 33.287], [2.087, 9.097, 33.337], [2.159, 10.679, 31.211], [4.241, 0.027, 27.138], [4.295, 1.608, 29.167], [6.46, 3.017, 29.176], [6.46, 4.596, 27.157], [4.302, 0.088, 31.231], [4.295, 1.605, 33.297], [6.393, 3.089, 33.284], [6.46, 4.594, 31.208], [4.304, 5.981, 27.193], [4.29, 7.586, 29.175], [6.451, 8.969, 29.177], [6.449, 10.689, 27.157], [4.3, 5.993, 31.17], [4.291, 7.591, 33.285], [6.523, 9.039, 33.284], [6.446, 10.679, 31.208]]}, "superlattice_after_relaxing": {"cell_A": [[8.607, 0.0, 0.0], [0.0, 12.172, 0.0], [0.0, 0.0, 34.304]], "symbols": ["In", "P", "In", "Sb", "Ga", "Sb", "In", "Sb", "Ga", "Sb", "Ga", "Sb", "Ga", "Sb", "In", "Sb", "In", "Sb", "Ga", "Sb", "In", "Sb", "In", "Sb", "In", "Sb", "Ga", "P", "Ga", "Sb", "Ga", "Sb", "In", "P", "In", "Sb", "Ga", "Sb", "In", "Sb", "Ga", "Sb", "Ga", "Sb", "Ga", "Sb", "In", "Sb", "In", "Sb", "Ga", "Sb", "In", "Sb", "In", "Sb", "In", "Sb", "Ga", "P", "Ga", "Sb", "Ga", "Sb", "Cd", "S", "Cd", "S", "Cd", "Se", "Cd", "S", "Cd", "S", "Cd", "S", "Cd", "S", "Cd", "Se", "Cd", "S", "Cd", "S", "Cd", "S", "Cd", "S", "Cd", "S", "Cd", "Se", "Cd", "Se", "Cd", "Se", "Cd", "S", "Cd", "S", "Cd", "Se", "Cd", "S", "Cd", "S", "Cd", "S", "Cd", "S", "Cd", "Se", "Cd", "S", "Cd", "S", "Cd", "S", "Cd", "S", "Cd", "S", "Cd", "Se", "Cd", "Se", "Cd", "Se"], "positions_A": [[8.491, 12.293, 1.426], [8.481, 1.687, 3.491], [1.965, 3.2, 3.401], [2.03, 4.648, 1.041], [8.522, 0.266, 5.414], [8.582, 1.517, 7.737], [2.101, 3.259, 7.814], [2.143, 4.941, 5.591], [8.599, 6.247, 1.081], [8.583, 7.793, 3.257], [2.115, 9.304, 3.378], [2.125, 10.682, 1.174], [8.551, 6.387, 5.514], [8.497, 7.712, 7.826], [2.104, 9.355, 7.804], [2.008, 10.871, 5.458], [4.438, 12.201, 1.13], [4.406, 1.811, 3.267], [6.637, 3.195, 3.386], [6.595, 4.588, 1.165], [4.347, 12.331, 5.484], [4.326, 1.643, 7.818], [6.507, 3.308, 7.827], [6.485, 4.794, 5.479], [4.32, 6.151, 1.276], [4.326, 7.913, 3.425], [6.489, 9.404, 3.315], [6.493, 10.708, 1.324], [4.377, 6.365, 5.542], [4.428, 7.827, 7.757], [6.523, 9.409, 7.998], [6.573, 10.718, 5.629], [8.454, 12.33, 10.22], [8.46, 1.649, 12.364], [1.972, 3.112, 12.365], [2.031, 4.759, 10.122], [8.527, 0.312, 14.334], [8.618, 1.522, 16.669], [2.123, 3.293, 16.79], [2.136, 4.908, 14.516], [8.591, 6.33, 10.067], [8.579, 7.819, 12.238], [2.124, 9.293, 12.367], [2.137, 10.76, 10.213], [8.561, 6.378, 14.452], [8.532, 7.627, 16.756], [2.119, 9.304, 16.719], [2.018, 10.909, 14.429], [4.479, 12.22, 10.088], [4.428, 1.766, 12.273], [6.631, 3.167, 12.389], [6.591, 4.69, 10.233], [4.344, 12.392, 14.554], [4.278, 1.604, 16.942], [6.474, 3.237, 16.833], [6.489, 4.774, 14.483], [4.329, 6.283, 10.094], [4.334, 7.909, 12.342], [6.484, 9.406, 12.128], [6.496, 10.668, 10.078], [4.362, 6.329, 14.43], [4.381, 7.684, 16.681], [6.491, 9.22, 16.632], [6.559, 10.753, 14.438], [0.055, 12.019, 18.873], [0.004, 1.415, 20.919], [2.15, 2.835, 20.981], [2.146, 4.52, 19.019], [8.603, -0.133, 22.954], [0.004, 1.414, 25.105], [2.206, 2.917, 25.082], [2.145, 4.41, 23.007], [-0.009, 5.947, 18.965], [0.005, 7.419, 21.057], [2.153, 8.817, 20.941], [2.147, 10.497, 18.983], [0.001, 5.847, 23.083], [0.01, 7.397, 25.133], [2.085, 8.919, 25.124], [2.155, 10.501, 23.0], [4.241, -0.169, 19.047], [4.3, 1.42, 21.07], [6.456, 2.819, 20.992], [6.458, 4.499, 19.037], [4.307, -0.111, 23.114], [4.296, 1.421, 25.154], [6.397, 2.904, 25.094], [6.46, 4.406, 23.018], [4.311, 5.966, 18.861], [4.292, 7.407, 20.98], [6.448, 8.784, 20.897], [6.453, 10.461, 18.798], [4.301, 5.814, 22.979], [4.296, 7.417, 25.093], [6.524, 8.885, 25.073], [6.45, 10.489, 22.95], [0.06, 11.975, 27.224], [0.012, 1.415, 29.221], [2.147, 2.858, 29.171], [2.147, 4.422, 27.149], [8.6, -0.19, 31.214], [-0.033, 1.386, 33.362], [2.213, 2.867, 33.249], [2.152, 4.423, 31.2], [-0.004, 5.85, 27.184], [0.014, 7.384, 29.241], [2.153, 8.826, 29.107], [2.153, 10.488, 27.149], [-0.006, 5.845, 31.307], [-0.067, 7.453, 33.37], [2.061, 8.93, 33.349], [2.156, 10.468, 31.18], [4.245, -0.174, 27.172], [4.293, 1.418, 29.191], [6.462, 2.824, 29.159], [6.461, 4.414, 27.154], [4.313, -0.158, 31.207], [4.346, 1.388, 33.254], [6.404, 2.953, 33.253], [6.455, 4.424, 31.167], [4.308, 5.815, 27.204], [4.29, 7.395, 29.208], [6.454, 8.78, 29.243], [6.454, 10.485, 27.193], [4.306, 5.834, 31.239], [4.362, 7.538, 33.308], [6.544, 9.128, 33.624], [6.454, 10.454, 31.305]]}, "run_times": ["HSE06 levels of the 32-atom cell in our DFT code (32 atoms): 21 s on 16 vCPUs (Intel Xeon)."]}